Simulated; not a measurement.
{"formula": "Rb4CuAuAs2", "space_group": "C2/m", "property": "relaxed structure and formation energy", "method": {"name": "r²SCAN+rVV10", "program": "dft"}, "notes": ["A learned potential took the relaxation's first steps, and DFT finished it. No distortion of lower symmetry was looked for, except any that an order of spins or orbitals brings, so the crystal may be unstable against one.", "The values with spin–orbit coupling rest on a further run, with no atom moved. All the others leave it out.", "The hull is built from a list of measured and predicted phases of these elements, in the same method. Most of those were relaxed by a learned potential and then loosely by DFT, which in a few left the potential's cell as it was.", "In our tests the cohesive energies of 22 transition metals missed by 0.4 eV per atom on average, and a compound carries its elements' errors in proportion.", "The formation energy is relative to bcc Rb, fcc Cu, fcc Au and grey As.", "Our list of phases has no other structure of this formula, so none was compared.", "The gap in r²SCAN+rVV10 is typically 20 to 30% too narrow, by our tests."], "structure": {"cell": {"a": 7.738, "b": 10.397, "c": 6.127, "beta": 91.32}, "sites": [["Rb", "8j", 0.1484, 0.3304, 0.2534], ["Cu", "2a", 0, 0, 0], ["Au", "2c", 0, 0, 0.5], ["As", "4i", 0.2408, 0, 0.2342]], "relaxed_in": "r²SCAN+rVV10", "before_relaxation": {"source": "a calculated one from the Open Quantum Materials Database", "space_group": "C2/m", "cell": {"a": 7.843, "b": 10.585, "c": 6.303, "beta": 91}, "sites": [["Rb", "8j", 0.1509, 0.3299, 0.251], ["Cu", "2a", 0, 0, 0], ["Au", "2c", 0, 0, 0.5], ["As", "4i", 0.2389, 0, 0.2346]]}}, "values": {"formation_energy_eV_per_atom": -0.504, "energy_above_hull_meV_per_atom": 0, "cohesive_energy_eV_per_atom": 2.68, "band_gap_eV": 1.28, "gap_is_direct": true, "least_direct_gap_eV": 1.28, "density_g_per_cm3": 5.07, "volume_Å3_per_atom": 30.8, "magnetic_order": "none", "formation_energy_with_spin_orbit_eV_per_atom": -0.502, "band_gap_with_spin_orbit_eV": 1.23, "least_direct_gap_with_spin_orbit_eV": 1.23, "dimensions_of_bonding": 3, "is_polar": false, "nearest_neighbours_Å": {"Cu–As": 2.33, "Au–As": 2.5, "Rb–As": 3.51}, "neighbours": {"Rb": "4 As at 3.51 to 3.68 Å, 1 Rb at 3.53 Å, 1 Au at 3.55 Å and 1 Cu at 3.62 Å [RbAs₄, with angles of 88 to 131°]", "Cu": "2 As at 2.33 Å (180° apart) and 2 Au at 3.06 Å", "Au": "2 As at 2.50 Å (180° apart) and 2 Cu at 3.06 Å", "As": "1 Cu at 2.33 Å, 1 Au at 2.50 Å (Cu–As–Au 79°) and 8 Rb at 3.51 to 3.68 Å"}, "lowest_mixture_of_other_formulas": [{"formula": "Rb2AuAs", "space_group": "Cmcm", "share_of_atoms": 0.5, "formation_energy_eV_per_atom": -0.584, "structure_is_by_analogy": true}, {"formula": "Rb2CuAs", "space_group": "Cmcm", "share_of_atoms": 0.5, "formation_energy_eV_per_atom": -0.414, "structure_is_by_analogy": true}], "energy_above_that_mixture_meV_per_atom": -5}, "notes_on_the_results": {"notes": ["The relaxed crystal is itself among the listed phases, one from OQMD.", "No moments survive from a start with parallel spins.", "The band gap is direct, at Γ."], "on_the_method": {"known_error": "On compounds with a large volume per atom in our tests, it missed measured formation enthalpies by 0.06 eV per atom and volumes by 1.7% on average. Its competing phases and elements may have used any of our builds. Put on one zero, their energies agreed within 0.13 meV per atom in nine of ten, but about one magnetic run in fifty ended in another state."}}, "run_times": {"relaxation_and_ground_state": ["The learned potential PET-MAD, first guess at the structure, which DFT may not use (8 atoms): 15 s on 4 vCPUs (AMD EPYC).", "r²SCAN+rVV10 single point, 3 runs (8 atoms): from 11 s (24 k-points) to 29 s (150 k-points) on 4 vCPUs (Intel Xeon), summing to 58 s.", "r²SCAN+rVV10 relaxation (8 atoms, 36 k-points, 6 steps): 38 s on 4 vCPUs (Intel Xeon).", "r²SCAN+rVV10 single point with band energies (8 atoms, 36 k-points, bands at 100 k-points): 7 s on 16 vCPUs (AMD EPYC).", "r²SCAN+rVV10 single point with band energies (8 atoms, 36 k-points, bands at 5 k-points): 17 s on 4 vCPUs (Intel Xeon).", "r²SCAN+rVV10+SOC single point with band energies (8 atoms, 24 k-points, bands at 9 k-points): 7 s on 16 vCPUs (AMD EPYC).", "Together these used 12 vCPU-minutes."]}}